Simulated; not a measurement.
{"material": "amorphous Al₄₇Si₃₅Ba₁₈ oxide", "nominal_atomic_percent": {"Al": 18.18, "Ba": 6.96, "O": 61.32, "Si": 13.54}, "how_its_cells_were_made": "The learned potential PET-MAD-S 1.6 cooled 6 melts of about 100 atoms (starting temperature 4000 to 4400 K) at 89 to 96 K/ps, with its pressure corrected to DFT's, to 45% of their starting temperature, and then to 300 K in a few ps. VASP, in r²SCAN+rVV10 without spin, then relaxed each glass's atoms and volume at 0 K. Springs kept the hot anions from pairing. So fast a quench leaves more disorder than a real glass has, and the composition may really crystallise or unmix.", "cells": 6, "density": {"method": "The volume that VASP's r²SCAN+rVV10 gave after the learned potential's quench.", "known_error": "It was 4% from the measured density (root mean square) in 45 oxide glasses and dense films.", "g_per_cm3": 3.24}, "thermal_conductivity": {"method": "Calculated by the harmonic theory of Allen and Feldman, in r²SCAN+rVV10 without spin, by our plane-wave PAW DFT code. That relaxed each cell's atoms again at its volume, to 0.003 eV/Å, and found its force constants by perturbation theory, at 500 eV and Γ. They were interpolated to 4×4×4 wavevectors, with the long-ranged forces of the Born charges. A mode's diffusivity sums its couplings to the others by the heat flux, and we gave that sum's delta function a Gaussian's standard deviation of 1.3 to 1.4 meV, which is four spacings of the lower half of the modes. The modes have Bose–Einstein statistics, and the structure is frozen at every temperature. Anharmonicity, the long free paths of sound waves, any electrons' heat and a film's interfaces are left out.", "known_error": "It usually reads low, and it failed its check on films. For about 55 bulk oxide glasses at room temperature, it gave a median 0.8 of the measured value, and 0.65 to 1.1 for eight in ten. About a quarter of those were measured as diffusivities, which we multiplied by our own heat capacities. For 19 oxide and nitride films the median was 0.8 too, but that range was 0.5 to 1.6, and it predicted the changes between one laboratory's films no better than assuming none. In–Zn and In–Ga–Zn oxides read 0.45 to 0.75, and no oxide of Hf or Zr could be checked. Other temperatures are nearly unchecked, and the cold values can be much lower still, as Si₃N₄'s was at 100 K.", "numerical_tests": "In tests on three to fourteen oxide cells each, other k-points, a higher cutoff or HSE06 moved the value at 300 K by under 2%. Twice the atoms moved Al₂O₃'s by 2%, and SiO₂'s by −1 ± 8%. VASP's force constants, with our own sum, agreed within 3% in two cells.", "cautions": ["Some of these results are doubtful; see the notes after them."], "at_300_k_w_per_m_k": 0.772, "its_standard_error_over_the_cells": 0.03, "by_cell_at_300_k_w_per_m_k": {"1": 0.709, "2": 0.774, "3": 0.868, "4": 0.835, "5": 0.784, "6": 0.661}, "thermal_diffusivity_at_300_k_mm2_per_s": 0.412, "by_temperature_w_per_m_k": {"100 K": 0.381, "150 K": 0.532, "200 K": 0.639, "250 K": 0.715, "300 K": 0.772, "400 K": 0.847, "500 K": 0.892, "600 K": 0.92}, "notes_on_the_results": {"cautions": ["In cells 1 and 4, some interpolated modes away from Γ are imaginary, and are left out."]}}, "minimum_thermal_conductivity": {"method": "Cahill and Pohl's formula, for comparison, with the speeds of sound from Voigt's averages of VASP's r²SCAN+rVV10 elastic constants. For those a learned potential proposed how the ions follow a strain.", "known_error": "For about 75 oxides and nitrides, the value at 300 K was a median 1.0 times the measured one, and 0.7 to 1.6 for eight in ten. Such cells' Young's moduli average about a fifth under the measured ones, so the speeds are probably a tenth low.", "longitudinal_and_transverse_speeds_km_per_s": [5.34, 2.98], "at_300_k_w_per_m_k": 0.94, "at_high_temperature_w_per_m_k": 1.1}, "thermodynamics": {"method": "Our harmonic sums over the same r²SCAN+rVV10 modes of our DFT code, at constant volume.", "known_error": "They weren't checked against measurements. They leave out anharmonicity, expansion, the glass transition and the configurational entropy.", "heat_capacity_j_per_g_k": {"100 K": 0.228, "150 K": 0.341, "200 K": 0.436, "250 K": 0.514, "300 K": 0.578, "400 K": 0.671, "500 K": 0.73, "600 K": 0.77}, "vibrational_entropy_at_300_k_j_per_k_and_mole_of_atoms": 16.8, "zero_point_energy_mev_per_atom": 89.5}, "vibrations": {"method": "Our sums over the same harmonic r²SCAN+rVV10 modes and Allen–Feldman diffusivities of our DFT code, with the cells pooled. A participation ratio is 1 where all atoms share a mode's energy equally.", "known_error": "They weren't checked against measurements. In four cells of various glasses, VASP's wavenumbers agreed within about 5 cm⁻¹ (root mean square). So small a cell describes the lowest band poorly, and overstates a localised mode's participation ratio.", "columns": ["per cent of the modes", "their mean diffusivity in mm²/s", "per cent of the conductivity at 300 K", "their mean participation ratio at Γ", "per cent of the infrared intensity at Γ, by the Born charges of every cell"], "by_wavenumber_per_cm": {"0 to 100": [9.1, 0.56, 18.7, 0.14, 1.1], "100 to 200": [13.5, 0.532, 25.5, 0.43, 2.2], "200 to 300": [12.8, 0.49, 20.7, 0.45, 2.8], "300 to 400": [12.7, 0.413, 15.5, 0.46, 6.8], "400 to 500": [10.5, 0.316, 8.6, 0.43, 8.0], "500 to 600": [7.6, 0.237, 3.9, 0.33, 6.7], "600 to 700": [7.5, 0.244, 3.2, 0.29, 9.9], "700 to 800": [6.9, 0.17, 1.7, 0.23, 11.6], "800 to 900": [4.8, 0.103, 0.5, 0.1, 14.1], "900 to 1000": [6.5, 0.155, 0.8, 0.15, 17.8], "1000 to 1100": [6.0, 0.189, 0.7, 0.13, 14.1], "1100 to 1200": [1.9, 0.167, 0.2, 0.07, 4.2], "1200 to 1300": [0.2, 0.137, 0.0, 0.03, 0.8]}}, "dielectric_response": {"method": "Perturbation theory in r²SCAN+rVV10 by our DFT code, on a shifted 2×2×2 mesh, with the ions' part from the harmonic modes at Γ. One soft mode can dominate that part in a cell, so these are medians over every cell.", "known_error": "These weren't themselves checked against measurements. In 356 oxide cells both constants were a median 2% above those of a method in VASP, whose static constant erred by about 25% against measured oxides. That one was 1.6 to 1.8 times too high for five of nine films with much La or Zr, and only 0.4 to 0.6 of the four highest measured constants, those of Nb₂O₅, SrTa₂O₆, LaLuO₃ and a bismuth borate.", "electronic_dielectric_constant": 2.53, "static_dielectric_constant": 7.82, "mean_born_charges_e": {"Al": 2.61, "Ba": 2.59, "O": -1.74, "Si": 3.03}}, "run_times": ["r²SCAN+rVV10 relaxation, perturbation theory with a field and Allen–Feldman sums in our DFT code, 6 runs (98 to 101 atoms): 388 to 518 s each on 16 vCPUs (AMD EPYC)."]}